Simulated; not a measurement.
{"formula": "Cs2CaMgSb2", "space_group": "P-4m2", "property": "electric field gradients and quadrupole couplings", "method": {"name": "r²SCAN+rVV10", "program": "dft", "known_error": "In our tests on 74 crystals, 83 quadrupole couplings of various elements lay typically 10% from the measured ones, and within 25% four times in five, though small ones can be far off."}, "notes": ["The gradients are for atoms at rest. Vzz is the tensor's principal value of largest size. A coupling is the size of eQVzz/h, for the isotope's tabulated quadrupole moment Q (Stone, IAEA, INDC(NDS)-0833, 2021).", "Spin–orbit coupling is left out, which can move the gradients at and beside Sb. In our tests it moved some heavy elements' by next to nothing, and Bi's in Bi₂Se₃ by over half.", "The remaining notes are on the crystal's structure and ground state.", "The gap in r²SCAN+rVV10 is typically 20 to 30% too narrow, by our tests.", "With spin–orbit coupling a gap in r²SCAN+rVV10 is usually too narrow, so it needn't be nearer the real one than the gap without."], "values": {"sites": {"Cs": {"Vzz_1e21_V_per_m2": -1.22, "asymmetry": 0.53, "isotope": "133Cs", "quadrupole_coupling_size_MHz": 0.101, "highest_NQR_line_MHz": 0.021}, "Ca": {"Vzz_1e21_V_per_m2": 0.96, "asymmetry": 0.0, "isotope": "43Ca", "quadrupole_coupling_size_MHz": 0.945, "highest_NQR_line_MHz": 0.203}, "Mg": {"Vzz_1e21_V_per_m2": 0.77, "asymmetry": 0.0, "isotope": "25Mg", "quadrupole_coupling_size_MHz": 3.72, "highest_NQR_line_MHz": 1.12}, "Sb": {"Vzz_1e21_V_per_m2": -17.2, "asymmetry": 0.7, "Vzz_axis": "at right angles to c", "isotope": "121Sb", "quadrupole_coupling_size_MHz": 226, "highest_NQR_line_MHz": 62.7}}}, "structure": {"cell": {"a": 5.147, "c": 8.84}, "sites": [["Cs", "2g", 0, 0.5, 0.3624], ["Ca", "1a", 0, 0, 0], ["Mg", "1b", 0.5, 0.5, 0], ["Sb", "2g", 0, 0.5, 0.8134]], "relaxed_in": "r²SCAN+rVV10", "starting_structure": "a calculated one from the Open Quantum Materials Database"}, "ground_state": {"method": "r²SCAN+rVV10", "program": "dft", "energy_above_hull_meV_per_atom": 7, "magnetic_order": "none"}, "notes_on_the_results": {"notes": ["By Löwdin's projections, Sb's p orbital along the axis of Vzz holds 1.48 electrons, and the two across it 1.41 each on average. These counts move charge from anions to cations, so they compare only between sites with like neighbours, and to about 0.03 electron. In our tests an imbalance of under 0.2 electron followed the gradient poorly."]}, "run_times": {"this_property": ["r²SCAN+rVV10 single point with electric field gradients (6 atoms, 150 k-points): 19 s on 4 vCPUs (Intel Xeon).", "r²SCAN+rVV10 single point (6 atoms, 150 k-points): 27 s on 4 vCPUs (Intel Xeon).", "Together these used 3.1 vCPU-minutes."]}}